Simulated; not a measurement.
{"formula": "Sr6InGa", "space_group": "I4/mmm", "property": "electric field gradients and quadrupole couplings", "method": {"name": "r²SCAN", "program": "dft", "known_error": "These runs use the DFT code's usual PAW data, as the ground state did."}, "notes": ["The gradients are for atoms at rest. Vzz is the tensor's principal value of largest size. A coupling is the size of eQVzz/h, for the isotope's tabulated quadrupole moment Q (Stone, IAEA, INDC(NDS)-0833, 2021). A site's number counts its element's sites in the structure's order.", "Spin–orbit coupling is left out, which can move the gradients at and beside In. In our tests it moved some heavy elements' by next to nothing, and Bi's in Bi₂Se₃ by over half.", "The gradients are those of the magnetic state, whose order, uneven filling of the orbitals or slight distortion can give a site a gradient or an asymmetry that the structure's symmetry forbids. Where it makes a site's atoms differ, the largest is given. An NQR line leaves out the hyperfine field of that order, which would split it."], "caution": "Some of these results are doubtful; see the notes after them.", "values": {"sites": {"Sr1": {"Vzz_1e21_V_per_m2": null}, "Sr2": {"Vzz_1e21_V_per_m2": -0.7, "asymmetry": 0.8, "isotope": "87Sr", "quadrupole_coupling_size_MHz": 5.19, "highest_NQR_line_MHz": 0.819}, "In": {"Vzz_1e21_V_per_m2": -3.52, "asymmetry": 0.0, "isotope": "115In", "quadrupole_coupling_size_MHz": 65.7, "highest_NQR_line_MHz": 10.9}, "Ga": {"Vzz_1e21_V_per_m2": -2.33, "asymmetry": 0.0, "Vzz_axis": "along c", "isotope": "69Ga", "quadrupole_coupling_size_MHz": 9.63, "highest_NQR_line_MHz": 4.82}}}, "structure": {"cell": {"a": 5.758, "c": 20.965}, "sites": [["Sr", "4e", 0, 0, 0.2492], ["Sr", "8g", 0, 0.5, 0.0903], ["In", "2a", 0, 0, 0], ["Ga", "2b", 0, 0, 0.5]], "relaxed_in": "r²SCAN", "starting_structure": "a calculated one from the Alexandria database"}, "ground_state": {"method": "r²SCAN", "program": "dft", "energy_above_hull_meV_per_atom": null, "magnetic_order": "ferromagnetic", "kind_of_order_is_decided_in_this_method": false}, "notes_on_the_results": {"notes": ["In 10²¹ V/m², Vzz comes out as +0.06 (asymmetry 0.00) at Sr1. That isn't given as a value, since it changes much with the k-points.", "By Löwdin's projections in the DFT code, Ga's p orbital along the axis of Vzz holds 0.88 electrons, and the two across it 0.69 each on average. These counts move charge from anions to cations, so they compare only between sites with like neighbours, and to about 0.03 electron. In our tests an imbalance of under 0.2 electron followed the gradient poorly.", "At Sr2 and In, a coarser mesh of k-points may change the gradient by up to a quarter, or by 0.04 × 10²¹ V/m² where it is small.", "The remaining notes are on the crystal's structure and ground state.", "DFT often gives a metal weak moments that the real one lacks, so this one's may not be real.", "We don't give the energy above the hull, which is in doubt."]}, "run_times": {"this_property": ["r²SCAN single point with electric field gradients (8 atoms, 1,125 k-points, spin-polarised): 7.0 min on 4 vCPUs (Intel Xeon).", "r²SCAN single point with electric field gradients on a coarser k-mesh as a check (8 atoms, 512 k-points, spin-polarised): 3.0 min on 4 vCPUs (Intel Xeon).", "r²SCAN single point (8 atoms, 243 k-points, spin-polarised): 94 s on 4 vCPUs (AMD EPYC).", "Together these used 46 vCPU-minutes."]}}